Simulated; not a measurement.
{"formula": "CaScAuZn", "space_group": "P4mm", "property": "optical response and colour of a metal", "method": {"name": "r²SCAN", "program": "dft", "known_error": "In our tests on 21 metals, its reflectance near 633 nm missed the measured one by 4 percentage points in the median, but by 19 to 28 in copper, TiN and AuAl₂, and in an earlier test by 38 in VN."}, "notes": ["The spectrum is that of independent particles, without local fields or spin–orbit coupling. The free electrons' damping isn't calculated, but taken as 0.1 eV. The transitions between bands are smeared by 0.1 eV, and their lifetimes, which would smooth peaks and dips, are left out.", "A reflectance is a flat surface's at normal incidence, and the colour is that of its mirror reflection in daylight. They and ε are means over polarisations. The film is free-standing and has that mean ε, and the sunlight is AM1.5G. The sphere is far smaller than the wavelength, and a value for a range is a mean over photon energy.", "r²SCAN puts the filled d bands of Au too high, so any transitions from them begin too low, in a true metal by some tenths of an eV.", "The lowest plasmon is taken as the first energy at which ε₁ rises through zero with an ε₂ under 2, or under 5 if that zero is sharp. The strongest peak of energy loss can lie far higher. Over 8 eV ε₁ often grazes zero, so the plasmon can be many eV wide, and another zero could have counted. Its energy hasn't been tested against measurement."], "values": {"unscreened_plasma_energy_of_free_electrons_eV": 4.38, "least_unscreened_plasma_energy_over_polarisations_eV": 3.34, "polarisation_of_plasmon_and_onset": "across c", "lowest_plasmon_eV": 11.96, "interband_onset_eV": null, "reflectance_percent": {"450 nm": 42, "550 nm": 47, "633 nm": 56, "650 nm": 58}, "permittivity_at_633_nm": {"ε1": -5.3, "ε2": 9.8}, "interband_ε2": {"0.5 eV": 92, "0.75 eV": 30, "1 eV": 20, "1.25 eV": 21, "1.5 eV": 16, "2 eV": 9.2, "3 eV": 8.8, "5 eV": 4.0}, "plasmonic_quality_−ε1/ε2_at_633_nm": 0.54, "colour_CIELAB": {"L*": 75, "a*": 5, "b*": 7, "C*": 8}, "sunlight_absorbed_by_an_opaque_piece_percent": 39, "daylight_through_a_10_nm_film_percent": 43, "width_of_hyperbolic_range_eV": 0.0, "absorption_of_a_small_sphere_in_water_um2_per_um3": {"400 to 700 nm": 27, "700 to 1350 nm": 6.7}, "mean_interband_ε2_from_800_to_2500_nm": 29}, "structure": {"cell": {"a": 3.477, "c": 7.04}, "sites": [["Ca", "1a", 0, 0, 0], ["Sc", "1a", 0, 0, 0.5039], ["Au", "1b", 0.5, 0.5, 0.7095], ["Zn", "1b", 0.5, 0.5, 0.2903]], "relaxed_in": "r²SCAN", "starting_structure": "a calculated one from the Alexandria database"}, "ground_state": {"method": "r²SCAN", "program": "dft", "energy_above_hull_meV_per_atom": 46, "magnetic_order": "none"}, "notes_on_the_results": {"notes": ["The free electrons' plasma energy is 4.38 eV (4.8 across c and 3.3 along c). The plasmon is given for light polarised across c, where the crystal conducts best. That polarisation's ε₁ first rises through zero at 4.97 eV, but with an ε₂ of 4.4 that is too damped to count as a plasmon. With such a loss a zero counts only if its width is under a fifth of its energy, and this one's width is 1.95 eV. The lowest zero that is sharp, or has little loss, is the plasmon at 11.96 eV. By axis, the lowest plasmons are: none under 8 eV (a zero at 4.97 eV is too damped) across c and 4.96 eV (a zero at 1.07 eV is too damped) along c.", "Up to 8 eV, the mean ε₂ of the transitions between bands has a local peak of 6.3 at 6.2 eV. For light polarised across c, the ε₂ of the transitions between bands is already over 1 at 0.3 eV, the lowest energy that is looked at, so no onset is given. A clear window, in which it stays under 1 just above the plasmon, is looked for only where the plasmon lies under 5 eV.", "At 633 nm, depending on the polarisation, it reflects 54% across c and 60% along c, a contrast of 6 points.", "Between 0.5 and 5 eV, a small sphere of it in water absorbs with its most prominent peak at 4.76 eV, where its cross-section for each volume is 88 μm² per μm³ and ε is −1.4 + 4.2i for the polarisation that absorbs most. The sphere's plasmon needs ε₁ near −3.5 and a small ε₂.", "From 2.62 eV to 4.19 eV, ε₁ is negative for one polarisation and positive for another, and that is the widest of several such stretches. But to count as hyperbolic it has to be larger in size than ε₂ in both, and no such range is 0.05 eV wide. Within that stretch it comes nearest at 3.60 eV, where ε is −1.3 + 6.4i across c and 1.2 + 7.1i along c."]}, "run_times": {"this_property": ["r²SCAN single point with independent-particle optics (4 atoms, 648 k-points, 324-point k-mesh for the optics, 63 bands, k·p interpolation between the k-points): 32 s on 4 vCPUs (AMD EPYC)."]}}